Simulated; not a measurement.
{"formula": "Er4Ni2InGe4", "space_group": "C2/m", "property": "plasma frequency and Fermi velocity", "method": {"name": "r²SCAN", "program": "Our DFT code and BoltzTraP2 26.3.1", "known_error": "In our tests on 28 metals, its plasma frequencies missed the measured ones by 13% in the median and were mostly too high, most of all in the magnets Fe and FeSn, at 1.7 and 2.6 times the measured."}, "notes": ["BoltzTraP2 interpolated the bands from 2130 irreducible k-points. The sums over the Fermi surface are at 300 K, without spin–orbit coupling. The plasma frequency is Drude's, unscreened. All electrons are taken to have one mean free path λ, which isn't calculated. Correlations that make electrons heavier are left out.", "The remaining notes are on the crystal's structure and ground state.", "Er is calculated as trivalent, with its 4f electrons held in the core, so their moment and levels are left out. Its PAW file is pslibrary's, regenerated with an added f projector that was set by agreement with VASP."], "values": {"plasma_frequency_eV": 2.54, "rms_fermi_velocity_1e5_m_per_s": 4.13, "resistivity_times_mean_free_path_1e-16_ohm_m2": 33.3, "lowest_plasma_frequency_eV": 2.14, "highest_plasma_frequency_eV": 2.92, "resistivity_times_mean_free_path_along_best_axis_1e-16_ohm_m2": 26.2, "resistivity_times_mean_free_path_along_worst_axis_1e-16_ohm_m2": 43.3}, "structure": {"cell": {"a": 15.308, "b": 4.186, "c": 6.954, "beta": 108.71}, "sites": [["Er", "4i", 0.3443, 0, 0.062], ["Er", "4i", 0.407, 0, 0.6071], ["Ni", "4i", 0.2162, 0, 0.6474], ["In", "2a", 0, 0, 0], ["Ge", "4i", 0.0648, 0, 0.6629], ["Ge", "4i", 0.2039, 0, 0.2725]], "relaxed_in": "r²SCAN", "starting_structure": "a measured one from the Crystallography Open Database"}, "ground_state": {"method": "r²SCAN", "program": "our DFT code", "energy_above_hull_meV_per_atom": 0, "magnetic_order_without_4f_moments": "none"}, "notes_on_the_results": {"notes": ["The plasma frequency is 2.92 eV along b, 2.49 at 16° from [101] and 2.14 at 24° from c, with a root mean square of 2.54. On their own k-mesh, these sums have 0.28 states per eV and atom at the Fermi level.", "The resistivity times λ is 26.2 × 10⁻¹⁶ Ω m² along b, 34.8 at 18° from the normal to the bc plane and 43.3 at 18° from c, with a harmonic mean of 33.3."]}, "run_times": {"this_property": ["Our DFT code, r²SCAN single point with band energies, 8 runs (11 atoms, 225 k-points): from 13 s (bands at 112 k-points) to 34 s (bands at 1,065 k-points) on 16 vCPUs (AMD EPYC), summing to 3.4 min.", "BoltzTraP2, band interpolation and Boltzmann transport, 4 runs (11 atoms, 6 bands): from 3 s (112 irreducible k-points) to 23 s (2,130 irreducible k-points) on 4 vCPUs (AMD EPYC), summing to 34 s.", "Together these used 57 vCPU-minutes."]}}